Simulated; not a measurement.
{"series": "Selective deposition: each precursor, with no inhibitor, on two surfaces. The first is Si₀.₅Ge₀.₅(100), with OH on each dimer's Si and H on its Ge, on alternate sides of the row, and the second is amorphous SiO₂ with 4.1 OH per nm²", "what_changes": "the precursor", "about": "These values are gathered from the members' own records, and the series may have further members that aren't given here. A pair of members is compared in the methods that have both. The methods disagree on it if two put it in opposite orders, each by more than any stated margin, and it's otherwise too close to tell if one is within that margin. Signs are counted likewise. A percentage is null where the mean size is within the margin. Agreement between methods doesn't show that they're right.", "quantities": [{"quantity": "log₁₀ of the precursor's uptake on the first surface over that on the second, at 250 °C", "methods_and_checks": ["Plane-wave PAW DFT, on periodic slabs. Learned potentials quenched any glass and proposed the poses and paths, and r²SCAN+rVV10 refined the lowest, so it gives the structures, bond lengths and charges. The other functionals' energies are single points on those structures, with hybrids only where the slab has a gap. A lower pose or path may exist, and only a few sorts of first reaction were searched. Rates are by transition-state theory, with the precursor at 10 Pa, and some vibrations only estimated. They can't exceed the collisions, so methods that reach that limit agree whatever their barriers. The precursor's uptake is how often an empty site gains it for at least a second. Where the bound molecule stays that long, every collision is assumed to count, less any that a calculated saddle before that state turns back. Otherwise it's the collisions times the chance of its likeliest reaction that leaves its central atom there. It has a range where a product can fall back or carry that atom off, or where the whole molecule, if it ignored its neighbours, would fill most sites but leaves within a second, as the further step that uses that state up takes a second or no time. Where r²SCAN+rVV10 has a by-product leave within that second, its calculated exit is the further step, and gives no range. A method that gives a member such a range has no value for it, so the tallies leave it out, and can overstate the agreement. An H that splits off on a metal is assumed not to return. rev-vdW-DF2 and optB88-vdW are close kin, so their agreement shows little. A star marks what is bound to the surface, and ·H a molecule or ligand that has taken up a hydrogen. This method's transition states missed our check against measurements: r²SCAN+rVV10 put 18 of 19, mostly of small molecules on silicon and metals, lower against the gas than experiments do, and was off by 0.38 eV on average (76% of their mean size, or 3.7 decades in a rate at 250 °C), and rev-vdW-DF2 by 0.30 eV (59%). A second check judged r²SCAN+rVV10's mean errors by pass marks that we fixed beforehand. Its measurements are mostly of small molecules, and its desorptions mostly of weakly bound ones, near 200 K. The 55 free-energy barriers to desorption from metals were 22% off, mostly too high, which passes, but is no better than guessing one value for all (rev-vdW-DF2 was 30% off, mostly too low, and misses). Without Au and Ag r²SCAN+rVV10's error is 32%, which would miss. The 31 on bare oxides and graphite were 18% off, which passes (rev-vdW-DF2 was 29% off, and misses). The 20 prefactors of desorption were 1.5 decades off, mostly too high, which only just passes, but is no better than guessing one value for all. The 16 free-energy barriers to a first reaction on metals were 26% off, mostly too low, which misses (rev-vdW-DF2 was 26% off, mostly too low, and misses). The 14 free-energy barriers to a layer's decomposition on metals were 51% off, mostly too high, which misses, and is no better than guessing one value for all (rev-vdW-DF2 was 50% off, and misses). The worst was four times too high, in a perfect layer that left its fragments no free site, and 3 more layers gave no value. The 10 chances that a precursor reacts at a collision were 4.2 decades off, too high in 8, which misses, and is no better than guessing one value for all (rev-vdW-DF2 was 4.0 decades off, too high in 8, and misses). About half of those references are our estimates from the dose that saturates a face, whereas the calculation is for its best site. The 12 chances that H₂ or CH₄ reacts at a collision with a metal were 1.6 decades off, too high in 12, which passes (rev-vdW-DF2 was 1.0 decades off, too high in 10, and passes). The 43 full layers' densities were 27% off, which misses. On metals the outcome was right for 42 of 43 molecules that react on heating, and 18 of 27 that leave whole, which misses. Another 5 of its slowest cases hadn't ended. No rate was checked for a precursor of Mo, Ru or Hf, on a native oxide, or for any precursor on a layer. Such calculations failed our test of whether they predict a measured selectivity. A kinetic rule, which we fixed beforehand, turned their energies into a call of growth on one surface, on the other, or with no selectivity. It was right for 22 of 50 published cases (44%), where always saying “no selectivity” is right for 25. Of the 25 selective cases it got 6 and had 3 backwards, and it called 9 of the other 25 selective. Where all the functionals agreed it was right for 19 of 38. On 24 further cases it got 11, as does that same guess. This tests the slabs, the energies and that rule together, and says nothing of any one energy's accuracy. The simpler comparisons of rates that are given here weren't tested themselves, and neither they nor the methods' agreement should be read as a forecast of whether or where a film grows. Each surface is one small, ideal patch, which is taken to stay as it is. A rate is that of the most reactive site that was found, however scarce, so a face with few such sites can seem as reactive as one with many. Steps, grain boundaries, dirt, later reactions, the precursor's decomposition in the gas and the growth of nuclei are left out, so a ratio of first steps' rates isn't a film's selectivity."], "members": [{"member": "HfCl₄ [hafnium tetrachloride]", "note": "By r²SCAN+rVV10, on hydroxylated SiGe the precursor is taken up by reacting (O–H* + HfCl₄ → O–HfCl₃* + HCl), at about 10^4 s⁻¹. On SiO₂ the precursor is taken up by reacting (O–H* + HfCl₄ → O–HfCl₃* + HCl), at about 10^4 s⁻¹. Its calculated uptake is within tenfold on the two by all 5 methods. It's over 1 s⁻¹ on both by all 5 methods.", "r²SCAN+rVV10": -0.1, "rev-vdW-DF2": -0.1, "optB88-vdW": 0.0, "HSE06-D3(BJ)": 0.0, "ωB97M-V": -0.2}, {"member": "Mo(CO)₆ [hexacarbonylmolybdenum]", "note": "By r²SCAN+rVV10, on hydroxylated SiGe the precursor is taken up by reacting (Mo(CO)₆ → Mo(CO)₅* + CO), at about 10^-8 s⁻¹. On SiO₂ the precursor is taken up by reacting (Mo(CO)₆ → Mo(CO)₅* + CO), at about 10^-5 s⁻¹. Its calculated uptake is at least tenfold faster on SiO₂ by all 5 methods. It's under 10^-4 s⁻¹ on both by r²SCAN+rVV10 and rev-vdW-DF2.", "r²SCAN+rVV10": -2.8, "rev-vdW-DF2": -2.1, "optB88-vdW": -3.8, "HSE06-D3(BJ)": -3.5, "ωB97M-V": -4.3}, {"member": "MoCl₅ [molybdenum pentachloride]", "note": "By r²SCAN+rVV10, on hydroxylated SiGe the precursor is taken up by reacting (O–H* + MoCl₅ → O–MoCl₄* + HCl), at about 10^4 s⁻¹. On SiO₂ the precursor is taken up by reacting (O–H* + MoCl₅ → O–MoCl₄* + HCl), at about 10^3 s⁻¹. Its calculated uptake is at least tenfold faster on hydroxylated SiGe by r²SCAN+rVV10 and rev-vdW-DF2, but within tenfold on the two by optB88-vdW and HSE06-D3(BJ). It's over 1 s⁻¹ on both by all 4 methods. Its reaction on SiO₂ has these doubts. Another proposed path, which might be lower, came to nothing in DFT.", "r²SCAN+rVV10": 1.0, "rev-vdW-DF2": 2.0, "optB88-vdW": 0.0, "HSE06-D3(BJ)": 0.3}, {"member": "MoOCl₄ [tetrachlorooxomolybdenum]", "note": "By r²SCAN+rVV10, on hydroxylated SiGe the precursor is taken up by reacting (O–H* + MoOCl₄ → O–MoOCl₃* + HCl), at about 10^4 s⁻¹. On hydroxylated SiGe the precursor also reacts and leaves again (Ge–H* + MoOCl₄ → Ge–Cl* + MoHOCl₃), at about 10^2 s⁻¹, which doesn't deposit its central atom but changes the face. On SiO₂ the precursor is taken up by reacting (O–H* + MoOCl₄ → O–MoOCl₃* + HCl), at about 10^1 s⁻¹. On SiO₂ that reaction may have an easier way than the one that is given, so the rate may be too low. Its calculated uptake is at least tenfold faster on hydroxylated SiGe by all 4 methods. It's over 1 s⁻¹ on both by all 4 methods. Its binding on hydroxylated SiGe has these doubts. In r²SCAN+rVV10 the bound molecule closes the slab's gap, so part of an electron has probably moved between them, and the binding may depend more than usual on the cell and the functional. Its reaction on SiO₂ has these doubts. Its top is that of an earlier step, on the one way that DFT traced back from its path's start, and another way might be lower.", "r²SCAN+rVV10": 2.7, "rev-vdW-DF2": 3.6, "optB88-vdW": 2.4, "HSE06-D3(BJ)": 2.3}, {"member": "Ru(tmm)(CO)₃ [tricarbonyl(trimethylenemethane)ruthenium]", "note": "By r²SCAN+rVV10, on hydroxylated SiGe the precursor is taken up by reacting (O–H* + Ru(tmm)(CO)₃ → O–Ru(CO)₃(tmm·H)*), at about 10^-6 s⁻¹. On hydroxylated SiGe part of that reaction's way has no calculated top, so the rate may be too high. On hydroxylated SiGe that reaction may have an easier way than the one that is given, so the rate may be too low. On SiO₂ the precursor is taken up by reacting (O–H* + Ru(tmm)(CO)₃ → O–Ru(CO)₃(tmm·H)*), at about 10^-4 s⁻¹. Its calculated uptake is at least tenfold faster on SiO₂ by r²SCAN+rVV10, optB88-vdW, HSE06-D3(BJ) and ωB97M-V, but left undecided between the two by rev-vdW-DF2. Its reaction on hydroxylated SiGe has these doubts. One of its bonds parts where no saddle was located, so its saddle is that of another stage. Its saddle is very loose, or another motion's. A path with a saddle 0.30 eV lower was passed over, for its poorer product or its other stages. Its reaction energy is that of a lower form of the product, to which no way was calculated. Its reaction on SiO₂ has these doubts. Its reaction energy is that of a lower form of the product, to which no way was calculated.", "r²SCAN+rVV10": -2.3, "ωB97M-V": -4.7}, {"member": "RuO₄ [ruthenium tetroxide]", "note": "By r²SCAN+rVV10, on hydroxylated SiGe the precursor is taken up by reacting (Ge–H* + RuO₄ → Ge–(RuO₄·H)*), at about 10^4 s⁻¹. On SiO₂ the precursor is taken up by reacting (O–H* + RuO₄ → O–RuO₃(OH)*), at under 10^-10 s⁻¹, or at about 10^-6 s⁻¹ if that product, which can fall back, is used up at once. Its calculated uptake is at least tenfold faster on hydroxylated SiGe by all 4 methods. Its binding on hydroxylated SiGe has these doubts. In r²SCAN+rVV10 the bound molecule closes the slab's gap, so part of an electron has probably moved between them, and the binding may depend more than usual on the cell and the functional. The search for poses also met a reacted state at about -5.9 eV in r²SCAN+rVV10, below the bound molecule and every product on the surface that is given. No path to it is given, so the molecule may be held more firmly than these values and rates suggest. D3's coefficients for Ru switch near these structures, by a step of about 0.12 eV for each such atom, so HSE06-D3(BJ)'s values are less sure. Its reaction on hydroxylated SiGe has these doubts. Its reaction energy is that of a lower form of the product, to which no way was calculated."}], "agreement": {"margin": 1.0, "all methods": {"on_each_member's_sign": {"agree": 3, "disagree": 0, "too_close_to_tell": 2}, "on_each_pair's_order": {"agree": 6, "disagree": 0, "too_close_to_tell": 2}}, "rev-vdW-DF2 against r²SCAN+rVV10": {"on_each_member's_sign": {"agree": 2, "disagree": 0, "too_close_to_tell": 2}, "on_each_pair's_order": {"agree": 6, "disagree": 0}, "mean_difference": 0.65, "mean_absolute_difference_as_percent_of_the_mean_size": 39.4, "mean_absolute_difference_in_changes_between_members_as_percent_of_their_mean_size": 18.2}, "optB88-vdW against r²SCAN+rVV10": {"on_each_member's_sign": {"agree": 2, "disagree": 0, "too_close_to_tell": 2}, "on_each_pair's_order": {"agree": 5, "disagree": 0, "too_close_to_tell": 1}, "mean_difference": -0.55, "mean_absolute_difference_as_percent_of_the_mean_size": 36.4, "mean_absolute_difference_in_changes_between_members_as_percent_of_their_mean_size": 22.7}, "HSE06-D3(BJ) against r²SCAN+rVV10": {"on_each_member's_sign": {"agree": 2, "disagree": 0, "too_close_to_tell": 2}, "on_each_pair's_order": {"agree": 5, "disagree": 0, "too_close_to_tell": 1}, "mean_difference": -0.425, "mean_absolute_difference_as_percent_of_the_mean_size": 28.8, "mean_absolute_difference_in_changes_between_members_as_percent_of_their_mean_size": 15.3}, "ωB97M-V against r²SCAN+rVV10": {"on_each_member's_sign": {"agree": 2, "disagree": 0, "too_close_to_tell": 1}, "on_each_pair's_order": {"agree": 2, "disagree": 0, "too_close_to_tell": 1}, "mean_difference": -1.33, "mean_absolute_difference_as_percent_of_the_mean_size": 76.9, "mean_absolute_difference_in_changes_between_members_as_percent_of_their_mean_size": 85.2}}}, {"quantity": "the precursor's binding energy on the first clean surface less that on the second, in eV, which is negative where the first binds it more strongly", "methods_and_checks": ["Plane-wave PAW DFT, on periodic slabs. Learned potentials quenched any glass and proposed the poses and paths, and r²SCAN+rVV10 refined the lowest, so it gives the structures, bond lengths and charges. The other functionals' energies are single points on those structures, with hybrids only where the slab has a gap. A lower pose or path may exist, and only a few sorts of first reaction were searched. This method's transition states missed our check against measurements: r²SCAN+rVV10 put 18 of 19, mostly of small molecules on silicon and metals, lower against the gas than experiments do, and was off by 0.38 eV on average (76% of their mean size, or 3.7 decades in a rate at 250 °C), and rev-vdW-DF2 by 0.30 eV (59%). A second check judged r²SCAN+rVV10's mean errors by pass marks that we fixed beforehand. Its measurements are mostly of small molecules, and its desorptions mostly of weakly bound ones, near 200 K. The 55 free-energy barriers to desorption from metals were 22% off, mostly too high, which passes, but is no better than guessing one value for all (rev-vdW-DF2 was 30% off, mostly too low, and misses). Without Au and Ag r²SCAN+rVV10's error is 32%, which would miss. The 31 on bare oxides and graphite were 18% off, which passes (rev-vdW-DF2 was 29% off, and misses). The 20 prefactors of desorption were 1.5 decades off, mostly too high, which only just passes, but is no better than guessing one value for all. The 16 free-energy barriers to a first reaction on metals were 26% off, mostly too low, which misses (rev-vdW-DF2 was 26% off, mostly too low, and misses). The 14 free-energy barriers to a layer's decomposition on metals were 51% off, mostly too high, which misses, and is no better than guessing one value for all (rev-vdW-DF2 was 50% off, and misses). The worst was four times too high, in a perfect layer that left its fragments no free site, and 3 more layers gave no value. The 10 chances that a precursor reacts at a collision were 4.2 decades off, too high in 8, which misses, and is no better than guessing one value for all (rev-vdW-DF2 was 4.0 decades off, too high in 8, and misses). About half of those references are our estimates from the dose that saturates a face, whereas the calculation is for its best site. The 12 chances that H₂ or CH₄ reacts at a collision with a metal were 1.6 decades off, too high in 12, which passes (rev-vdW-DF2 was 1.0 decades off, too high in 10, and passes). The 43 full layers' densities were 27% off, which misses. On metals the outcome was right for 42 of 43 molecules that react on heating, and 18 of 27 that leave whole, which misses. Another 5 of its slowest cases hadn't ended. No rate was checked for a precursor of Mo, Ru or Hf, on a native oxide, or for any precursor on a layer. These are calculated steps on ideal slabs, and no forecast of whether or where a film grows, even where the methods agree. A rule that we built on such steps called 22 of 50 published cases of selective deposition rightly (44%), where always saying “no selectivity” gets 25."], "members": [{"member": "HfCl₄ [hafnium tetrachloride]", "r²SCAN+rVV10": 0.11, "rev-vdW-DF2": -0.02, "optB88-vdW": 0.06, "HSE06-D3(BJ)": 0.0, "ωB97M-V": 0.08}, {"member": "Mo(CO)₆ [hexacarbonylmolybdenum]", "r²SCAN+rVV10": 0.14, "rev-vdW-DF2": 0.14, "optB88-vdW": 0.25, "HSE06-D3(BJ)": 0.2, "ωB97M-V": 0.1}, {"member": "MoCl₅ [molybdenum pentachloride]", "r²SCAN+rVV10": -0.58, "rev-vdW-DF2": -0.55, "optB88-vdW": -0.51, "HSE06-D3(BJ)": -0.62}, {"member": "MoOCl₄ [tetrachlorooxomolybdenum]", "note": "Its binding on hydroxylated SiGe has these doubts. In r²SCAN+rVV10 the bound molecule closes the slab's gap, so part of an electron has probably moved between them, and the binding may depend more than usual on the cell and the functional.", "r²SCAN+rVV10": -0.83, "rev-vdW-DF2": -0.79, "optB88-vdW": -0.86, "HSE06-D3(BJ)": -0.98}, {"member": "Ru(tmm)(CO)₃ [tricarbonyl(trimethylenemethane)ruthenium]", "r²SCAN+rVV10": 0.23, "rev-vdW-DF2": 0.17, "optB88-vdW": 0.33, "HSE06-D3(BJ)": 0.26, "ωB97M-V": 0.27}, {"member": "RuO₄ [ruthenium tetroxide]", "note": "Its binding on hydroxylated SiGe has these doubts. In r²SCAN+rVV10 the bound molecule closes the slab's gap, so part of an electron has probably moved between them, and the binding may depend more than usual on the cell and the functional. The search for poses also met a reacted state at about -5.9 eV in r²SCAN+rVV10, below the bound molecule and every product on the surface that is given. No path to it is given, so the molecule may be held more firmly than these values and rates suggest. D3's coefficients for Ru switch near these structures, by a step of about 0.12 eV for each such atom, so HSE06-D3(BJ)'s values are less sure.", "r²SCAN+rVV10": -0.19, "rev-vdW-DF2": -0.26, "optB88-vdW": -0.21, "HSE06-D3(BJ)": -0.02}], "agreement": {"margin": 0.05, "all methods": {"on_each_member's_sign": {"agree": 4, "disagree": 0, "too_close_to_tell": 2}, "on_each_pair's_order": {"agree": 12, "disagree": 0, "too_close_to_tell": 3}}, "rev-vdW-DF2 against r²SCAN+rVV10": {"on_each_member's_sign": {"agree": 5, "disagree": 0, "too_close_to_tell": 1}, "on_each_pair's_order": {"agree": 13, "disagree": 0, "too_close_to_tell": 2}, "mean_difference": -0.0317, "mean_absolute_difference_as_percent_of_the_mean_size": 15.9, "mean_absolute_difference_in_changes_between_members_as_percent_of_their_mean_size": 15.6}, "optB88-vdW against r²SCAN+rVV10": {"on_each_member's_sign": {"agree": 6, "disagree": 0}, "on_each_pair's_order": {"agree": 14, "disagree": 0, "too_close_to_tell": 1}, "mean_difference": 0.03, "mean_absolute_difference_as_percent_of_the_mean_size": 18.3, "mean_absolute_difference_in_changes_between_members_as_percent_of_their_mean_size": 16.5}, "HSE06-D3(BJ) against r²SCAN+rVV10": {"on_each_member's_sign": {"agree": 4, "disagree": 0, "too_close_to_tell": 2}, "on_each_pair's_order": {"agree": 13, "disagree": 0, "too_close_to_tell": 2}, "mean_difference": -0.00667, "mean_absolute_difference_as_percent_of_the_mean_size": 26.9, "mean_absolute_difference_in_changes_between_members_as_percent_of_their_mean_size": 28.1}, "ωB97M-V against r²SCAN+rVV10": {"on_each_member's_sign": {"agree": 3, "disagree": 0}, "on_each_pair's_order": {"agree": 2, "disagree": 0, "too_close_to_tell": 1}, "mean_difference": -0.01, "mean_absolute_difference_as_percent_of_the_mean_size": 22.9, "mean_absolute_difference_in_changes_between_members_as_percent_of_their_mean_size": 66.7}}}]}